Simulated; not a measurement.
{"formula": "Sr2InSnN", "space_group": "P2_1/m", "property": "orbital make-up of the electronic states", "method": {"name": "r²SCAN+rVV10, with Löwdin's projections of the states", "program": "our DFT code", "known_error": "In our tests on 61 crystals, our DFT code and VASP agreed within 0.05 eV on a centre and 1 point on a share nine times in ten, but another choice of orbitals often changes a share by 10 to 60% of itself, and typically moves a centre by 0.1 eV, or by 0.3 for an early metal's d and 0.7 for a metal's p."}, "notes": ["Our DFT code projects the states on free atoms' orbitals, made orthogonal by Löwdin's method, and our own script averages over energy, so counts and shares are approximate.", "A shell's centre is the mean energy of the middle 80% of its filled states, over all its element's atoms, and its marks are the means around their 10% and 90% points. Its count includes its share of the bonds, so a formally empty shell has one too.", "What a shell has below the lowest energy that is counted, as in the 2s bands of N, O and F, is left out, so its count can be short.", "Energies are from the Fermi level, and states are counted down to −12 eV, or −17 for In 5s and Sn 5s. A shell may have gaps between its marks, so its centre is a mean and needn't be a level. Weight in a distant band can pull a mark far out, and the centre too.", "Densities of states are of both spins, and are converged to about 5%, except beside narrow peaks and in dips. Those at the Fermi level are averaged over about 0.1 eV, so beside a steep edge they take in its tail.", "The rest of the states lies in shells that aren't named, such as most elements' outer s, or in no orbital, as between the atoms. Most metals' empty p shells aren't projected on, so their neighbours' counts and shares take in part of that weight.", "The empty d shell of Sr is projected on for the shares, and not for the counts.", "The d shell of Sr is wide enough to take in part of the neighbours' states, so its weight at the Fermi level can be too high.", "These states are calculated without spin–orbit coupling, which would split In 5p and Sn 5p."], "caution": "The crystal's structure or ground state is in some doubt; see the notes after the results.", "structure": {"cell": {"a": 7.392, "b": 4.355, "c": 8.838, "beta": 107.87}, "sites": [["Sr", "2e", 0.1777, 0.25, 0.3669], ["Sr", "2e", 0.1856, 0.25, 0.9649], ["In", "2e", 0.542, 0.25, 0.7557], ["Sn", "2e", 0.6945, 0.25, 0.3049], ["N", "2e", 0.8412, 0.25, 0.8341]], "relaxed_in": "r²SCAN+rVV10", "starting_structure": "a calculated one from the Open Quantum Materials Database"}, "values": {"filled_shells": {"In 5s": {"electrons_per_atom": 1.1, "centre_eV": -6.41, "lower_mark_eV": -10.6, "upper_mark_eV": -4.3}, "In 5p": {"electrons_per_atom": 1.9, "centre_eV": -3.35, "lower_mark_eV": -8.0, "upper_mark_eV": -1.3}, "Sn 5s": {"electrons_per_atom": 1.5, "centre_eV": -7.38, "lower_mark_eV": -8.8, "upper_mark_eV": -3.6}, "Sn 5p": {"electrons_per_atom": 3.6, "centre_eV": -2.03, "lower_mark_eV": -4.7, "upper_mark_eV": -1.0}, "N 2p": {"electrons_per_atom": 4.6, "centre_eV": -2.6, "lower_mark_eV": -4.1, "upper_mark_eV": -1.6}}, "states_at_the_fermi_level_per_eV_per_atom": 0.041, "mean_states_per_eV_per_atom_in_ranges_from_the_fermi_level": {"−1.5 to 0 eV": 0.28, "−0.3 to 0 eV": 0.024, "0 to 0.3 eV": 0.18, "0 to 1.5 eV": 0.39}, "shares_at_the_fermi_level_percent": {"Sr 4d": 45, "In 5p": 33, "Sn 5p": 9, "N 2p": 6, "In 5s": 2, "the rest": 5}, "states_at_the_fermi_level_per_eV_per_atom_of_its_element": {"Sr 4d": 0.046, "In 5s": 0.005, "In 5p": 0.068, "Sn 5s": 0.0, "Sn 5p": 0.019, "N 2p": 0.011}}, "ground_state": {"method": "r²SCAN+rVV10", "program": "our DFT code", "energy_above_hull_meV_per_atom": 59, "magnetic_order": "none"}, "notes_on_the_results": {"notes": ["Within 1.5 eV of the Fermi level the density of states, per eV and atom and averaged over about 0.1 eV, is highest (0.89) at the lower end of that range. Within 1.5 eV of the Fermi level it is lowest (0.020) at −0.10 eV.", "The remaining notes are on the crystal's structure and ground state.", "The ground state's bands, in r²SCAN+rVV10, touch or overlap only slightly, and that functional can close a real gap."]}, "run_times": {"this_property": ["Our DFT code, r²SCAN+rVV10 single point with density of states, 2 runs (10 atoms, 200 k-points, 1,200-point k-mesh for the density of states): 46 to 49 s each on 16 vCPUs (AMD EPYC).", "Of these, the runs added for the analysis of the shells (methods run: r²SCAN+rVV10) used 13 vCPU-minutes.", "Of these, the runs added for the analysis of the Fermi level (methods run: r²SCAN+rVV10) used 12 vCPU-minutes.", "A calculation may also rest on runs that weren't added for it."]}}